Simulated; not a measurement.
{"formula": "Ca2Pt3AlSi4", "space_group": "P-4m2", "property": "relaxed structure and formation energy", "method": {"name": "r²SCAN", "program": "dft", "known_error": "On alloys and other crystals with few anions or none in our tests, it missed measured formation enthalpies by 0.05 eV per atom and volumes by 1.5% on average. Its competing phases and elements may have used any of our builds. Put on one zero, their energies agreed within 0.13 meV per atom in nine of ten, but about one magnetic run in fifty ended in another state."}, "notes": ["A learned potential took the relaxation's first steps, and DFT finished it. No distortion of lower symmetry was looked for, except any that an order of spins or orbitals brings, so the crystal may be unstable against one.", "The values with spin–orbit coupling rest on a further run, with no atom moved. All the others leave it out.", "The hull is built from a list of measured and predicted phases of these elements, in the same method. Most of those were relaxed by a learned potential and then loosely by DFT, which in a few left the potential's cell as it was.", "In our tests the cohesive energies of 22 transition metals missed by 0.4 eV per atom on average, and a compound carries its elements' errors in proportion.", "The states at the Fermi level are averaged over about 0.1 eV.", "A label such as Pt1 counts that element's sites, in the structure's order.", "The formation energy is relative to fcc Ca, fcc Pt, fcc Al and diamond Si.", "Our list of phases has no other structure of this formula, so none was compared."], "values": {"formation_energy_eV_per_atom": -0.908, "energy_above_hull_meV_per_atom": 20, "cohesive_energy_eV_per_atom": 5.26, "band_gap_eV": 0.0, "states_at_fermi_level_per_eV_per_atom": 0.35, "unenhanced_sommerfeld_coefficient_mJ_per_K2_per_mol_of_atoms": 0.83, "density_g_per_cm3": 7.65, "volume_Å3_per_atom": 17.48, "magnetic_order": "none", "formation_energy_with_spin_orbit_eV_per_atom": -0.9, "band_gap_with_spin_orbit_eV": 0.0, "states_at_fermi_level_with_spin_orbit_per_eV_per_atom": 0.35, "dimensions_of_bonding": 3, "is_polar": false, "nearest_neighbours_Å": {"Pt–Si": 2.4, "Al–Si": 2.54, "Ca–Si": 3.12}, "neighbours": {"Ca": "8 Si (4 at 3.12 and 4 at 3.28 Å), 6 Pt (4 at 3.17 and 2 at 3.33 Å) and 2 Al at 3.33 Å", "Pt1": "4 Si at 2.54 Å, 4 Al at 2.90 Å and 4 Ca at 3.33 Å", "Pt2": "5 Si (1 at 2.40 and 4 at 2.42 Å) and 4 Ca at 3.17 Å", "Al": "4 Si at 2.54 Å, 4 Pt at 2.90 Å and 4 Ca at 3.33 Å", "Si1 and Si2": "4 Pt at 2.42 Å, 4 Si at 2.90 Å and 4 Ca at 3.28 Å", "Si3": "3 Pt (1 at 2.40 and 2 at 2.54 Å), 2 Al at 2.54 Å and 4 Ca at 3.12 Å"}, "shortest_distances_of_other_pairs_Å": {"Pt–Pt": 3.88}, "lowest_mixture_of_other_formulas": [{"formula": "Ca2Pt3Si5", "space_group": "Ibam", "share_of_atoms": 0.583, "formation_energy_eV_per_atom": -0.881, "structure_is_from": "the Materials Project"}, {"formula": "Pt2Al3", "space_group": "P-3m1", "share_of_atoms": 0.167, "formation_energy_eV_per_atom": -1.083, "structure_is_from": "the Materials Project"}, {"formula": "Ca2PtSi3", "space_group": "P6/mmm", "share_of_atoms": 0.15, "formation_energy_eV_per_atom": -0.848, "structure_is_by_analogy": true}, {"formula": "CaPtSi", "space_group": "P2_13", "share_of_atoms": 0.1, "formation_energy_eV_per_atom": -1.071, "structure_is_from": "the Materials Project"}], "energy_above_that_mixture_meV_per_atom": 20}, "structure": {"cell": {"a": 4.106, "c": 10.365}, "sites": [["Ca", "2g", 0, 0.5, 0.2528], ["Pt", "1a", 0, 0, 0], ["Pt", "2g", 0, 0.5, 0.6241], ["Al", "1b", 0.5, 0.5, 0], ["Si", "1c", 0.5, 0.5, 0.5], ["Si", "1d", 0, 0, 0.5], ["Si", "2g", 0, 0.5, 0.8561]], "relaxed_in": "r²SCAN", "before_relaxation": {"source": "a calculated one from the Alexandria database", "space_group": "P-4m2", "cell": {"a": 4.112, "c": 10.51}, "sites": [["Ca", "2g", 0, 0.5, 0.2511], ["Pt", "1a", 0, 0, 0], ["Pt", "2g", 0, 0.5, 0.6249], ["Al", "1b", 0.5, 0.5, 0], ["Si", "1c", 0.5, 0.5, 0.5], ["Si", "1d", 0, 0, 0.5], ["Si", "2g", 0, 0.5, 0.8558]]}}, "notes_on_the_results": {"notes": ["No lower state came from starting with parallel spins."]}, "run_times": {"relaxation_and_ground_state": ["The learned potential PET-MAD, first guess at the structure, which DFT may not use (10 atoms): 12 s on 4 vCPUs (Intel Xeon).", "r²SCAN single point, 5 runs (10 atoms): from 10 s (196 k-points, light settings) to 30 s (64 k-points, spin-polarised) on 4 vCPUs, summing to 96 s.", "r²SCAN relaxation (10 atoms, 256 k-points, 6 steps): 13 s on 16 vCPUs (AMD EPYC).", "r²SCAN single point with band energies (10 atoms, 256 k-points, bands at 126 k-points): 11 s on 16 vCPUs (AMD EPYC).", "r²SCAN single point with density of states (10 atoms, 147 k-points, 1,176-point k-mesh for the density of states): 20 s on 4 vCPUs (AMD EPYC).", "r²SCAN+SOC single point with density of states (10 atoms, 147 k-points, 1,176-point k-mesh for the density of states): 25 s on 16 vCPUs (AMD EPYC).", "Together these used 22 vCPU-minutes."]}}